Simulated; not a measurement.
{"series": "Ions by the loss of NMe2 from TiClₙ(NMe2)2, in the gas", "what_changes": "the number of Cl ligands, n", "about": "These values are gathered from the members' own records, and the series may have further members that aren't given here. A pair of members is compared in the methods that have both. The methods disagree on it if two put it in opposite orders, each by more than any stated margin, and it's otherwise too close to tell if one is within that margin. Signs are counted likewise. A percentage is null where the mean size is within the margin. Agreement between methods doesn't show that they're right.", "quantities": [{"quantity": "the threshold at 0 K of dissociative attachment, with the electron on what is lost, in eV", "methods_and_checks": ["A threshold is the least energy that an electron has to bring for the parts at rest, with no barrier or resonance calculated, and a negative one means that the step gives out energy. Single points in PySCF, in a triple-zeta basis with diffuse functions (quadruple zeta for CCSD(T)), on ωB97X-D3(BJ) structures, with a shared spin–orbit shift and, unless the value is vertical, zero-point energy. A member may never have been made. Each ion has the lowest form that any start reached. Other isomers weren't searched for, and may lie lower. Thresholds of attachment aren't checked against measurements."], "members": [{"member": "e⁻ + Ti(NMe2)2 → Ti(NMe2) + NMe2⁻", "note": "The doublet of Ti(NMe2) lies too close to its quartet to be sure of its spin.", "ωB97M-V": 2.99, "PBE0-D3(BJ)": 3.03, "r²SCAN-D4": 3.08, "B2GP-PLYP-D3(BJ)": 3.16, "CCSD(T)": 3.29}, {"member": "e⁻ + TiCl(NMe2)2 → TiCl(NMe2) + NMe2⁻", "ωB97M-V": 2.99, "PBE0-D3(BJ)": 3.02, "r²SCAN-D4": 3.04, "B2GP-PLYP-D3(BJ)": 3.16}, {"member": "e⁻ + TiCl2(NMe2)2 → TiCl2(NMe2) + NMe2⁻", "ωB97M-V": 2.5, "PBE0-D3(BJ)": 2.64, "r²SCAN-D4": 2.79, "B2GP-PLYP-D3(BJ)": 2.96}], "agreement": {"margin": 0.05, "all methods": {"on_each_member's_sign": {"agree": 3, "disagree": 0}, "on_each_pair's_order": {"agree": 2, "disagree": 0, "too_close_to_tell": 1}}, "PBE0-D3(BJ) against ωB97M-V": {"on_each_member's_sign": {"agree": 3, "disagree": 0}, "on_each_pair's_order": {"agree": 2, "disagree": 0, "too_close_to_tell": 1}, "mean_difference": 0.07, "mean_absolute_difference_as_percent_of_the_mean_size": 2.5, "mean_absolute_difference_in_changes_between_members_as_percent_of_their_mean_size": 22.4}, "r²SCAN-D4 against ωB97M-V": {"on_each_member's_sign": {"agree": 3, "disagree": 0}, "on_each_pair's_order": {"agree": 2, "disagree": 0, "too_close_to_tell": 1}, "mean_difference": 0.143, "mean_absolute_difference_as_percent_of_the_mean_size": 5.1, "mean_absolute_difference_in_changes_between_members_as_percent_of_their_mean_size": 49.0}, "B2GP-PLYP-D3(BJ) against ωB97M-V": {"on_each_member's_sign": {"agree": 3, "disagree": 0}, "on_each_pair's_order": {"agree": 2, "disagree": 0, "too_close_to_tell": 1}, "mean_difference": 0.267, "mean_absolute_difference_as_percent_of_the_mean_size": 9.4, "mean_absolute_difference_in_changes_between_members_as_percent_of_their_mean_size": 59.2}}}, {"quantity": "the threshold at 0 K of dissociative ionisation, in eV", "methods_and_checks": ["A threshold is the least energy that an electron has to bring for the parts at rest, with no barrier or resonance calculated, and a negative one means that the step gives out energy. Single points in PySCF, in a triple-zeta basis with diffuse functions (quadruple zeta for CCSD(T)), on ωB97X-D3(BJ) structures, with a shared spin–orbit shift and, unless the value is vertical, zero-point energy. A member may never have been made. Each ion has the lowest form that any start reached. Other isomers weren't searched for, and may lie lower. The check that follows covers only the members that are marked as within it. On 16 measured thresholds of dissociative ionisation (of halomethanes, three hydrides and three carbonyls), ωB97M-V is off by a mean of 0.25 eV (2.1%), which passes the limit of 3% that was set beforehand, as do its trends."], "members": [{"member": "e⁻ + Ti(NMe2)2 → Ti(NMe2)⁺ + NMe2 + 2 e⁻", "note": "ωB97M-V is 0.45 eV from CCSD(T) for this value, so the main value is unsure. In B2GP-PLYP-D3(BJ), Ti(NMe2)⁺ slid away from the electronic state that it started in.", "ωB97M-V": 9.26, "PBE0-D3(BJ)": 9.32, "r²SCAN-D4": 9.34, "B2GP-PLYP-D3(BJ)": 9.51, "CCSD(T)": 9.72}, {"member": "e⁻ + TiCl(NMe2)2 → TiCl(NMe2)⁺ + NMe2 + 2 e⁻", "ωB97M-V": 10.15, "PBE0-D3(BJ)": 10.09, "r²SCAN-D4": 10.1, "B2GP-PLYP-D3(BJ)": 10.23}, {"member": "e⁻ + TiCl2(NMe2)2 → TiCl2(NMe2)⁺ + NMe2 + 2 e⁻", "ωB97M-V": 10.75, "PBE0-D3(BJ)": 10.65, "r²SCAN-D4": 10.56, "B2GP-PLYP-D3(BJ)": 10.77}], "agreement": {"margin": 0.05, "all methods": {"on_each_member's_sign": {"agree": 3, "disagree": 0}, "on_each_pair's_order": {"agree": 3, "disagree": 0}}, "PBE0-D3(BJ) against ωB97M-V": {"on_each_member's_sign": {"agree": 3, "disagree": 0}, "on_each_pair's_order": {"agree": 3, "disagree": 0}, "mean_difference": -0.0333, "mean_absolute_difference_as_percent_of_the_mean_size": 0.7, "mean_absolute_difference_in_changes_between_members_as_percent_of_their_mean_size": 10.7}, "r²SCAN-D4 against ωB97M-V": {"on_each_member's_sign": {"agree": 3, "disagree": 0}, "on_each_pair's_order": {"agree": 3, "disagree": 0}, "mean_difference": -0.0533, "mean_absolute_difference_as_percent_of_the_mean_size": 1.1, "mean_absolute_difference_in_changes_between_members_as_percent_of_their_mean_size": 18.1}, "B2GP-PLYP-D3(BJ) against ωB97M-V": {"on_each_member's_sign": {"agree": 3, "disagree": 0}, "on_each_pair's_order": {"agree": 3, "disagree": 0}, "mean_difference": 0.117, "mean_absolute_difference_as_percent_of_the_mean_size": 1.2, "mean_absolute_difference_in_changes_between_members_as_percent_of_their_mean_size": 15.4}}}, {"quantity": "the threshold at 0 K of dissociative attachment, with the electron on what remains, in eV", "methods_and_checks": ["A threshold is the least energy that an electron has to bring for the parts at rest, with no barrier or resonance calculated, and a negative one means that the step gives out energy. Single points in PySCF, in a triple-zeta basis with diffuse functions (quadruple zeta for CCSD(T)), on ωB97X-D3(BJ) structures, with a shared spin–orbit shift and, unless the value is vertical, zero-point energy. A member may never have been made. Each ion has the lowest form that any start reached. Other isomers weren't searched for, and may lie lower. Thresholds of attachment aren't checked against measurements."], "members": [{"member": "e⁻ + Ti(NMe2)2 → Ti(NMe2)⁻ + NMe2", "ωB97M-V": 2.69, "PBE0-D3(BJ)": 2.86, "r²SCAN-D4": 3.0, "B2GP-PLYP-D3(BJ)": 2.93, "CCSD(T)": 2.94}, {"member": "e⁻ + TiCl(NMe2)2 → TiCl(NMe2)⁻ + NMe2", "note": "The methods disagree on the spin of TiCl(NMe2)⁻: the quartet is lower in r²SCAN-D4, by up to 0.03 eV. The relaxed TiCl(NMe2)⁻ is taken as the doublet in every method. In the reference determinant of B2GP-PLYP-D3(BJ), TiCl(NMe2)⁻ is a mixture of spins (⟨S²⟩ is 1.35, against 0.75 for a pure doublet), which makes B2GP-PLYP-D3(BJ) less sure.", "ωB97M-V": 2.67, "PBE0-D3(BJ)": 2.85, "r²SCAN-D4": 2.9, "B2GP-PLYP-D3(BJ)": 3.09}, {"member": "e⁻ + TiCl2(NMe2)2 → TiCl2(NMe2)⁻ + NMe2", "ωB97M-V": 1.72, "PBE0-D3(BJ)": 1.88, "r²SCAN-D4": 2.21, "B2GP-PLYP-D3(BJ)": 2.37}], "agreement": {"margin": 0.05, "all methods": {"on_each_member's_sign": {"agree": 3, "disagree": 0}, "on_each_pair's_order": {"agree": 2, "disagree": 1}}, "PBE0-D3(BJ) against ωB97M-V": {"on_each_member's_sign": {"agree": 3, "disagree": 0}, "on_each_pair's_order": {"agree": 2, "disagree": 0, "too_close_to_tell": 1}, "mean_difference": 0.17, "mean_absolute_difference_as_percent_of_the_mean_size": 7.2, "mean_absolute_difference_in_changes_between_members_as_percent_of_their_mean_size": 2.1}, "r²SCAN-D4 against ωB97M-V": {"on_each_member's_sign": {"agree": 3, "disagree": 0}, "on_each_pair's_order": {"agree": 2, "disagree": 0, "too_close_to_tell": 1}, "mean_difference": 0.343, "mean_absolute_difference_as_percent_of_the_mean_size": 14.5, "mean_absolute_difference_in_changes_between_members_as_percent_of_their_mean_size": 26.8}, "B2GP-PLYP-D3(BJ) against ωB97M-V": {"on_each_member's_sign": {"agree": 3, "disagree": 0}, "on_each_pair's_order": {"agree": 2, "disagree": 0, "too_close_to_tell": 1}, "mean_difference": 0.437, "mean_absolute_difference_as_percent_of_the_mean_size": 18.5, "mean_absolute_difference_in_changes_between_members_as_percent_of_their_mean_size": 42.3}}}]}